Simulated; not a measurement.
{"formula": "RuRh2IrGa4", "space_group": "R-3m", "property": "optical response and colour of a metal", "method": {"name": "r²SCAN", "program": "dft", "known_error": "In our tests on 21 metals, its reflectance near 633 nm missed the measured one by 4 percentage points in the median, but by 19 to 28 in copper, TiN and AuAl₂, and in an earlier test by 38 in VN."}, "notes": ["The spectrum is that of independent particles, without local fields or spin–orbit coupling. The free electrons' damping isn't calculated, but taken as 0.1 eV. The transitions between bands are smeared by 0.1 eV, and their lifetimes, which would smooth peaks and dips, are left out.", "A reflectance is a flat surface's at normal incidence, and the colour is that of its mirror reflection in daylight. They and ε are means over polarisations. The film is free-standing and has that mean ε, and the sunlight is AM1.5G. The sphere is far smaller than the wavelength, and a value for a range is a mean over photon energy.", "The lowest plasmon is taken as the first energy at which ε₁ rises through zero with an ε₂ under 2, or under 5 if that zero is sharp. The strongest peak of energy loss can lie far higher. Over 8 eV ε₁ often grazes zero, so the plasmon can be many eV wide, and another zero could have counted. Its energy hasn't been tested against measurement."], "values": {"unscreened_plasma_energy_of_free_electrons_eV": 5.22, "least_unscreened_plasma_energy_over_polarisations_eV": 5.06, "polarisation_of_plasmon_and_onset": "none, as they are those of the mean ε", "lowest_plasmon_eV": 19.82, "interband_onset_eV": null, "reflectance_percent": {"450 nm": 47, "550 nm": 48, "633 nm": 48, "650 nm": 48}, "permittivity_at_633_nm": {"ε1": 4.3, "ε2": 18}, "interband_ε2": {"0.5 eV": 15, "0.75 eV": 16, "1 eV": 17, "1.25 eV": 19, "1.5 eV": 17, "2 eV": 17, "3 eV": 11, "5 eV": 5.3}, "colour_CIELAB": {"L*": 75, "a*": -1, "b*": 1, "C*": 1}, "sunlight_absorbed_by_an_opaque_piece_percent": 47, "daylight_through_a_10_nm_film_percent": 26, "width_of_hyperbolic_range_eV": 0.0, "absorption_of_a_small_sphere_in_water_um2_per_um3": {"400 to 700 nm": 15, "700 to 1350 nm": 7.0}, "mean_interband_ε2_from_800_to_2500_nm": 17}, "structure": {"cell": {"a": 4.246, "c": 20.821}, "sites": [["Ru", "3a", 0, 0, 0], ["Rh", "6c", 0, 0, 0.2489], ["Ir", "3b", 0, 0, 0.5], ["Ga", "6c", 0, 0, 0.1237], ["Ga", "6c", 0, 0, 0.3738]], "relaxed_in": "r²SCAN", "starting_structure": "a calculated one from the Alexandria database"}, "ground_state": {"method": "r²SCAN", "program": "dft", "energy_above_hull_meV_per_atom": 3, "magnetic_order": "none"}, "notes_on_the_results": {"notes": ["The free electrons' plasma energy is 5.22 eV (5.3 across c and 5.1 along c). The mean ε₁ first rises through zero at 1.29 eV, but with an ε₂ of 20 that is too damped to count as a plasmon. The lowest zero that is sharp, or has little loss, is the plasmon at 19.82 eV.", "Up to 8 eV, the mean ε₂ of the transitions between bands has a local peak of 19 at 1.2 eV. It is already over 1 at 0.3 eV, the lowest energy that is looked at, so no onset is given. A clear window, in which it stays under 1 just above the plasmon, is looked for only where the plasmon lies under 5 eV.", "Between 0.5 and 5 eV, a small sphere of it in water absorbs with its most prominent peak at 4.72 eV, where its cross-section for each volume is 59 μm² per μm³ and ε is 0.25 + 6.3i. The sphere's plasmon needs ε₁ near −3.5 and a small ε₂.", "From 2.46 eV to 2.58 eV, ε₁ is negative for one polarisation and positive for another, and that is the widest of several such stretches. But to count as hyperbolic it has to be larger in size than ε₂ in both, and no such range is 0.05 eV wide. Within that stretch it comes nearest at 2.52 eV, where ε is 3.0 + 16i across c and −0.38 + 16i along c."]}, "run_times": {"this_property": ["r²SCAN single point with independent-particle optics (8 atoms, 500 k-points, 115 bands, k·p interpolation between the k-points): 79 s on 4 vCPUs (AMD EPYC)."]}}